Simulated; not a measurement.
{"formula": "FeAl3", "space_group": "Cmcm", "property": "altermagnetism and spin splitting", "method": {"name": "r²SCAN", "program": "dft", "known_error": "Its classing of a given order agreed with a second analysis for all 137 antiferromagnets in our tests, so it is as sure as the calculated order and structure."}, "notes": ["In the calculated order, spins are opposed in all of the Fe–Fe pairs at 4.10 Å and in none at 4.13 Å. The real crystal's pattern can be another.", "The remaining notes are on the crystal's structure and ground state.", "The crystal's structure is within 0.1 Å of space group P6_3/mmc.", "r²SCAN puts the magnetic metals Cr, Fe and Co too low in energy beside many of their compounds, so one that has been made can seem unstable, most of all where that element is among its competing phases.", "r²SCAN can give a metal moments that are too large, or that the real one lacks, and can choose the wrong order."], "caution": "The crystal's structure or ground state is in some doubt; see the notes after the results.", "structure": {"cell": {"a": 4.135, "b": 7.071, "c": 7.699}, "sites": [["Fe", "4c", 0, 0.1645, 0.25], ["Al", "4c", 0, 0.4995, 0.25], ["Al", "8f", 0, 0.1669, 0.5771]], "relaxed_in": "r²SCAN", "starting_structure": "a calculated one from the Alexandria database"}, "values": {"is_altermagnet": false, "largest_spin_moment_within_a_sphere_μB": 0.95}, "ground_state": {"method": "r²SCAN", "program": "dft", "energy_above_hull_meV_per_atom": 28, "magnetic_order": "antiferromagnetic"}, "notes_on_the_results": {"notes": ["It isn't an altermagnet, since a translation takes one spin's atoms to the other's, which makes the two spins' bands the same at every k-point. None of the orders that were searched is one.", "The remaining notes are on the crystal's structure and ground state.", "The crystal's relaxation moved far from the starting structure.", "The crystal's relaxation began in space group Pnma with 16 atoms in the primitive cell, and ended within 0.03 Å of the higher symmetry of space group Cmcm.", "Another structure of this formula, one built by analogy with a form of FeGa₃, in space group P4_2/mnm, lies 9 meV per atom below the crystal."]}}